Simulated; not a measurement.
{"formula": "C16H18N4O4", "space_group": "P-1", "property": "Bader charges", "method": {"name": "r²SCAN+rVV10, with Bader's analysis of the density", "program": "our DFT code", "known_error": "In our tests on over 100 crystals, our DFT code's and VASP's mean charges of an element differed by 0.01 e in the median, and by about 0.3 e at most, in perchlorates, where our DFT code's match a calculation with all the electrons."}, "notes": ["Sites are numbered by element in the order of the structure's list, and are given only where an element's atoms differ by 0.05 e or more.", "A Bader charge is not an oxidation state: in a salt it's usually smaller, and in an alloy it also counts how the atoms share the space.", "Our own script averages the atoms' charges, and gives any maximum of the density on a bond between two like atoms of a non-metal or metalloid to those atoms."], "caution": "The crystal's structure or ground state is in some doubt; see the notes after the results.", "structure": {"cell": {"a": 5.083, "b": 6.973, "c": 11.291, "alpha": 99.08, "beta": 104.75, "gamma": 101.66}, "sites": [["C", "2i", 0.0606, 0.3612, 0.2069], ["C", "2i", 0.1838, 0.0613, 0.1787], ["C", "2i", 0.1988, 0.4298, 0.124], ["C", "2i", 0.2535, 0.1621, 0.6319], ["C", "2i", 0.3226, 0.1169, 0.0929], ["C", "2i", 0.328, 0.3051, 0.0644], ["C", "2i", 0.3959, 0.4547, 0.5324], ["C", "2i", 0.4293, 0.2512, 0.5559], ["H", "2i", 0.047, 0.5455, 0.7466], ["H", "2i", 0.1213, 0.9135, 0.6791], ["H", "2i", 0.172, 0.9156, 0.2025], ["H", "2i", 0.2017, 0.5785, 0.1064], ["H", "2i", 0.1805, 0.439, 0.4748], ["H", "2i", 0.3508, 0.7397, 0.3945], ["H", "2i", 0.3844, 0.1425, 0.4677], ["H", "2i", 0.4281, 0.3461, -0.0051], ["H", "2i", 0.4224, 0.5573, 0.6211], ["O", "2i", 0.145, 0.2569, 0.6978], ["O", "2i", 0.2341, 0.9676, 0.6227], ["N", "2i", 0.0535, 0.18, 0.233], ["N", "2i", 0.4392, 0.9726, 0.0388]], "relaxed_in": "r²SCAN+rVV10", "starting_structure": "a measured one from the Crystallography Open Database"}, "values": {"mean_charges_e": {"C": 0.39, "H": 0.13, "O": -1.25, "N": -0.92}, "charges_of_unlike_sites_e": {"C1": 0.53, "C2": 0.58, "C3": -0.01, "C4": 1.65, "C5": 0.39, "C6": -0.03, "C7": 0.04, "C8": 0.0, "H1": 0.14, "H2": 0.63, "H3": 0.12, "H4": 0.08, "H5": 0.0, "H6": 0.06, "H7": 0.06, "H8": 0.1, "H9": 0.0, "N1": -1.33, "N2": -0.5}, "mean_basin_volumes_Å3": {"C": 8.9, "H": 5.7, "O": 17.7, "N": 13.6}}, "ground_state": {"method": "r²SCAN+rVV10", "program": "our DFT code", "energy_above_hull_meV_per_atom": 216, "magnetic_order": "none"}, "notes_on_the_results": {"notes": ["The remaining notes are on the crystal's structure and ground state.", "Its volume ends 6% smaller than in the measured structure from which it began. The calculation leaves out thermal and zero-point expansion.", "In our tests on crystals of molecules, so narrow a gap in r²SCAN+rVV10 was typically 25 to 40% narrower than HSE06's, which may itself be too narrow."]}, "run_times": {"this_property": ["Our DFT code, r²SCAN+rVV10 single point with Bader charges (42 atoms, 120 k-points): 29 s on 16 vCPUs (Intel Xeon)."]}}